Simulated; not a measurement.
{"formula": "Pd4SnSi", "space_group": "Pnma", "property": "Bader charges", "method": {"name": "r²SCAN, with Bader's analysis of the density", "program": "our DFT code", "known_error": "In our tests on over 100 crystals, our DFT code's and VASP's mean charges of an element differed by 0.01 e in the median, and by about 0.3 e at most, in perchlorates, where our DFT code's match a calculation with all the electrons."}, "notes": ["Sites are numbered by element in the order of the structure's list, and are given only where an element's atoms differ by 0.05 e or more.", "A Bader charge is not an oxidation state: in a salt it's usually smaller, and in an alloy it also counts how the atoms share the space.", "Our own script averages the atoms' charges, and gives any maximum of the density on a bond between two like atoms of a non-metal or metalloid to those atoms.", "Electrons between the atoms, as in an electride, count as an atom's unless the density has a maximum there.", "The values leave out spin–orbit coupling."], "values": {"mean_charges_e": {"Pd": -0.38, "Sn": 0.69, "Si": 0.84}, "charges_of_unlike_sites_e": {"Pd1": -0.42, "Pd2": -0.35, "Pd3": -0.45, "Pd4": -0.3}, "mean_basin_volumes_Å3": {"Pd": 16.8, "Sn": 16.8, "Si": 10.2}}, "structure": {"cell": {"a": 6.789, "b": 3.483, "c": 15.909}, "sites": [["Pd", "4c", 0.0032, 0.25, 0.065], ["Pd", "4c", 0.0619, 0.25, 0.7951], ["Pd", "4c", 0.1248, 0.25, 0.3517], ["Pd", "4c", 0.1332, 0.25, 0.5447], ["Sn", "4c", 0.2521, 0.25, 0.1895], ["Si", "4c", 0.2502, 0.25, 0.9439]], "relaxed_in": "r²SCAN", "starting_structure": "a calculated one from the Alexandria database"}, "ground_state": {"method": "r²SCAN", "program": "our DFT code", "energy_above_hull_meV_per_atom": 9, "magnetic_order": "none"}, "run_times": {"this_property": ["Our DFT code, r²SCAN single point with Bader charges (24 atoms, 224 k-points): 63 s on 16 vCPUs (Intel Xeon)."]}}